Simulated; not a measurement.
{"formula": "LaMg2In", "space_group": "P4/mmm", "property": "Bader charges", "method": {"name": "r²SCAN, with Bader's analysis of the density", "program": "our DFT code", "known_error": "In our tests on over 100 crystals, our DFT code's and VASP's mean charges of an element differed by 0.01 e in the median, and by about 0.3 e at most, in perchlorates, where our DFT code's match a calculation with all the electrons."}, "notes": ["A Bader charge is not an oxidation state: in a salt it's usually smaller, and in an alloy it also counts how the atoms share the space.", "Our own script averages the atoms' charges, and gives any maximum of the density on a bond between two like atoms of a non-metal or metalloid to those atoms.", "Electrons between the atoms, as in an electride, count as an atom's unless the density has a maximum there."], "values": {"mean_charges_e": {"La": 0.97, "Mg": 0.45, "In": -1.86}, "mean_basin_volumes_Å3": {"La": 27.5, "Mg": 19.1, "In": 43.8}}, "structure": {"cell": {"a": 4.706, "c": 4.943}, "sites": [["La", "1a", 0, 0, 0], ["Mg", "2e", 0, 0.5, 0.5], ["In", "1c", 0.5, 0.5, 0]], "relaxed_in": "r²SCAN", "starting_structure": "a calculated one from the Alexandria database"}, "ground_state": {"method": "r²SCAN", "program": "our DFT code", "energy_above_hull_meV_per_atom": 104, "magnetic_order": "none"}, "run_times": {"this_property": ["Our DFT code, r²SCAN single point with Bader charges (4 atoms, 1,936 k-points): 35 s on 4 vCPUs (Intel Xeon)."]}}